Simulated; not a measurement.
{"material": "amorphous Mg₀.₇B₀.₃O₁.₁₅ on monolayer WS₂", "family": "amorphous insulators on monolayer channels", "design": {"channel": "WS2", "host": "Mg", "guest": "B", "share": 0.3, "nitrogen": 0}, "what": "one periodic stack of amorphous Mg₀.₇B₀.₃O₁.₁₅ and monolayer WS₂, with two interfaces", "formula": "Mg47W12B20H8O81S24", "method": "A stack is periodic, with one perfect trigonal prismatic sheet of 12 formula units between the two faces of a film of the insulator. The film was melted and quenched alone by the learned potential PET-MAD, with every mass set to 25 u, and four hydrogens on each face, which extra anions balance (two H₂O in an oxide). Restraints kept it within 21 Å, the anions apart, and each hydrogen on an anion near its face. That potential, with D3's dispersion, laid the sheet on the film and set the stack's height. Then r²SCAN+rVV10 relaxed its atoms for up to about eight steps at Γ, and r²SCAN at one other k-point lined up the sheet and the film's middle by the potentials at their atoms. The insulator's edges are medians over 6 cells of the glass alone, which PET-MAD quenched and r²SCAN relaxed. They are from PBE0 with 1/ε∞ of exact exchange, in one snapshot of PET-MAD's zero-point and 300 K vibrations. The sheet is cut from the 2H crystal, as r²SCAN+rVV10 relaxes that. Its edges are the free sheet's in HSE06, each moved as spin–orbit coupling moves r²SCAN's. The code is our DFT code, but for the crystal, the spin–orbit shifts and the glass's ε∞, which are VASP's.", "check_against_measurements": {"summary": "This method failed its check, against 20 barriers for holes by photoemission on MoS₂ and WS₂ of one or more layers. A change of insulator was 1.31 eV off (root mean square), where 0.5 was allowed and predicting no change gives 1.28. The values were 1.0 eV off, and the worst, one each of TiO₂ and ZnO, 2.5 eV. Three changes of channel on silica were 0.95 eV off, against 0.57. Six conduction edges by internal photoemission were from 0.4 eV too low to 1.4 eV too high. These figures are from before hydrogen was tethered to the anions in the melt. The channel's gap, which the barrier for electrons subtracts, is unchecked, as are the density, the permittivity and the bonds.", "properties": {}}, "caveats": ["The barriers rest on the dipoles of the film's faces, which the potential and the assumed amount of hydrogen set, and the standard errors leave that out. The potential feels no long-range field, and nothing keeps a film unpolarised. So a stack's barriers are for the film's middle, between faces whose own can differ by 2 eV. An insulator that is grown on a sheet may meet it quite differently, and its screening of the sheet's gap isn't included.", "A stack has a gap if r²SCAN gives it over 0.3 eV at its one k-point. The others are averaged in, and the mean is unsound if they are the majority.", "By our own rule, a cell is partly crystallised if its cations' strongest Bragg peak is over half a perfect crystal's. Glassy ones have 0.15 to 0.4 of it, and some lie between.", "The hybrid's gaps of these glasses can miss those of real films by about 2 eV either way. Silica's is 9.9 eV against a measured 8.9 (Afanas'ev and Stesmans, 2000).", "The quick quench leaves defects in some films, such as molecules of water, or silicon with under four anions."], "this_stack": {"electron_barrier_ev": 2.555, "hole_barrier_ev": 2.398, "r2scan_gap_at_one_k_point_ev": 1.728}, "mean_of_all_stacks": {"electron_barrier_ev": 3.022, "hole_barrier_ev": 1.932, "percent_with_a_gap": 100.0}, "partly_crystallised": false, "strongest_bragg_peak_of_the_cations": 0.136, "closest_pair_across_without_hydrogen": {"atoms": "S–O", "angstrom": 2.91}, "hydrogens_on_no_anion": 0, "quench_ps": 15.9, "structure_from_learned_potential": {"lattice_angstrom": [[10.97, 0.0, 0.0], [-5.485, 9.5, 0.0], [0.0, 0.0, 23.769]], "sites_fractional": [["W", 0.1867, 0.683, 0.0645], ["S", 0.8544, 0.3497, 0.9975], ["S", 0.8541, 0.3489, 0.1292], ["W", 0.3545, 0.0169, 0.0645], ["S", 0.0213, 0.6826, 0.9983], ["S", 0.0197, 0.6825, 0.13], ["W", 0.1866, 0.1814, 0.0624], ["S", 0.8531, 0.8482, 0.9981], ["S", 0.8539, 0.8494, 0.1295], ["W", 0.3536, 0.5158, 0.0634], ["S", 0.0206, 0.1819, 0.9976], ["S", 0.0217, 0.1835, 0.1288], ["W", 0.5219, 0.8491, 0.0653], ["S", 0.1877, 0.5173, 0.9982], ["S", 0.1859, 0.5157, 0.1289], ["W", 0.5217, 0.348, 0.0628], ["S", 0.1873, 0.0143, 0.9977], ["S", 0.1865, 0.0174, 0.1292], ["W", 0.6867, 0.6822, 0.0641], ["S", 0.3544, 0.3496, 0.9972], ["S", 0.3546, 0.3466, 0.1274], ["W", 0.854, 0.0155, 0.0637], ["S", 0.5204, 0.6831, 0.9984], ["S", 0.5195, 0.6802, 0.1302], ["W", 0.6875, 0.182, 0.0633], ["S", 0.3564, 0.8504, 0.001], ["S", 0.3533, 0.8494, 0.1308], ["W", 0.8539, 0.5158, 0.0637], ["S", 0.5201, 0.1811, 0.9973], ["S", 0.5224, 0.1835, 0.1291], ["W", 0.02, 0.8487, 0.0638], ["S", 0.6876, 0.5168, 0.9978], ["S", 0.686, 0.5144, 0.1294], ["W", 0.0204, 0.3488, 0.0632], ["S", 0.6867, 0.0141, 0.9982], ["S", 0.689, 0.0176, 0.1302], ["O", 0.947, 0.0773, 0.638], ["Mg", 0.7764, 0.2634, 0.4111], ["Mg", 0.7786, 0.5707, 0.3907], ["Mg", 0.0585, 0.9373, 0.3111], ["Mg", 0.991, 0.9185, 0.4382], ["O", 0.8962, 0.4797, 0.3623], ["O", 0.4347, 0.2428, 0.2493], ["O", 0.5749, 0.4563, 0.6402], ["Mg", 0.2924, 0.4129, 0.7161], ["O", 0.9614, 0.7377, 0.8083], ["Mg", 0.5937, 0.3605, 0.2983], ["O", 0.011, 0.7494, 0.6595], ["Mg", 0.5793, 0.6413, 0.7017], ["O", 0.0203, 0.0911, 0.2642], ["O", 0.2676, 0.9785, 0.8148], ["Mg", 0.345, 0.4104, 0.4949], ["Mg", 0.9321, 0.2387, 0.6876], ["Mg", 0.8963, 0.1505, 0.8051], ["Mg", 0.4277, 0.4648, 0.8408], ["O", 0.3167, 0.8083, 0.7825], ["O", 0.019, 0.9398, 0.7469], ["Mg", 0.411, 0.6839, 0.5144], ["O", 0.1162, 0.8014, 0.3353], ["O", 0.6155, 0.7921, 0.5402], ["O", 0.8875, 0.5444, 0.716], ["O", 0.8503, 0.816, 0.3324], ["B", 0.1738, 0.395, 0.4044], ["O", 0.984, 0.2755, 0.8768], ["O", 0.6576, 0.5463, 0.5477], ["O", 0.1441, 0.7496, 0.4477], ["O", 0.8903, 0.2619, 0.481], ["O", 0.9561, 0.5454, 0.4909], ["O", 0.5381, 0.9704, 0.6548], ["Mg", 0.5707, 0.2371, 0.8126], ["O", 0.8372, 0.4991, 0.6021], ["O", 0.875, 0.1531, 0.3749], ["B", 0.4674, 0.9747, 0.4318], ["Mg", 0.384, 0.7229, 0.3878], ["O", 0.1239, 0.6184, 0.6785], ["B", 0.4337, 0.0104, 0.6521], ["Mg", 0.7636, 0.9293, 0.3666], ["O", 0.1357, 0.039, 0.3847], ["O", 0.8283, 0.9404, 0.4508], ["O", 0.4849, 0.6537, 0.8593], ["Mg", 0.6065, 0.9803, 0.7403], ["Mg", 0.7563, 0.4464, 0.5168], ["O", 0.1786, 0.111, 0.6324], ["B", 0.0065, 0.6331, 0.687], ["O", 0.7572, 0.076, 0.5483], ["B", 0.5249, 0.3215, 0.4201], ["O", 0.3792, 0.0221, 0.4628], ["B", 0.9224, 0.8153, 0.7764], ["O", 0.1385, 0.3033, 0.6576], ["B", 0.1168, 0.2889, 0.8605], ["Mg", 0.712, 0.4047, 0.6785], ["O", 0.9681, 0.3768, 0.2887], ["O", 0.0622, 0.5492, 0.8139], ["O", 0.3386, 0.7643, 0.574], ["O", 0.3803, 0.5928, 0.6615], ["Mg", 0.2043, 0.4952, 0.6142], ["O", 0.7058, 0.743, 0.2525], ["Mg", 0.285, 0.8432, 0.2941], ["O", 0.4442, 0.8442, 0.4628], ["Mg", 0.2885, 0.8464, 0.5099], ["O", 0.1163, 0.0272, 0.5051], ["O", 0.0069, 0.4227, 0.5851], ["B", 0.7891, 0.2018, 0.5218], ["Mg", 0.6297, 0.7839, 0.8123], ["Mg", 0.8757, 0.5283, 0.7979], ["B", 0.5519, 0.4503, 0.5829], ["O", 0.9194, 0.841, 0.5556], ["O", 0.2226, 0.7209, 0.8939], ["Mg", 0.1832, 0.4714, 0.2934], ["O", 0.7251, 0.7829, 0.6463], ["O", 0.7076, 0.9974, 0.2946], ["O", 0.2182, 0.3713, 0.3537], ["O", 0.7232, 0.2776, 0.3166], ["O", 0.2303, 0.5117, 0.7686], ["O", 0.4237, 0.5859, 0.4424], ["Mg", 0.3344, 0.6916, 0.726], ["O", 0.2287, 0.027, 0.2594], ["O", 0.7058, 0.255, 0.5363], ["O", 0.9853, 0.3386, 0.76], ["B", 0.0911, 0.1641, 0.6406], ["O", 0.4063, 0.9264, 0.3738], ["O", 0.4444, 0.0279, 0.2676], ["O", 0.2626, 0.6624, 0.3193], ["Mg", 0.2295, 0.129, 0.7968], ["O", 0.8099, 0.2976, 0.6476], ["O", 0.544, 0.7832, 0.7384], ["O", 0.5761, 0.76, 0.3787], ["B", 0.0058, 0.6707, 0.4659], ["B", 0.8662, 0.3828, 0.3197], ["O", 0.7264, 0.9839, 0.8375], ["O", 0.6517, 0.6206, 0.429], ["Mg", 0.136, 0.9501, 0.6833], ["O", 0.8065, 0.0738, 0.7316], ["Mg", 0.8386, 0.925, 0.7067], ["O", 0.7094, 0.5665, 0.3116], ["Mg", 0.9038, 0.1715, 0.2955], ["Mg", 0.2911, 0.6115, 0.8529], ["O", 0.2372, 0.4054, 0.8735], ["O", 0.3027, 0.9293, 0.6723], ["Mg", 0.8073, 0.9329, 0.5845], ["O", 0.4139, 0.2957, 0.4561], ["B", 0.3659, 0.9483, 0.7934], ["Mg", 0.9629, 0.1505, 0.4439], ["O", 0.4227, 0.3395, 0.5641], ["O", 0.7456, 0.3744, 0.8475], ["B", 0.0645, 0.9158, 0.5425], ["Mg", 0.7393, 0.7246, 0.4989], ["Mg", 0.1914, 0.7694, 0.6197], ["O", 0.1391, 0.4948, 0.4165], ["O", 0.1634, 0.2994, 0.4468], ["O", 0.6644, 0.3745, 0.4358], ["O", 0.5867, 0.3344, 0.7416], ["O", 0.094, 0.1775, 0.828], ["O", 0.7831, 0.776, 0.7682], ["O", 0.4792, 0.2902, 0.3656], ["Mg", 0.3859, 0.2482, 0.6449], ["O", 0.4774, 0.1375, 0.6255], ["B", 0.0882, 0.465, 0.779], ["Mg", 0.1458, 0.7653, 0.8284], ["Mg", 0.5829, 0.0648, 0.3273], ["Mg", 0.0719, 0.45, 0.5016], ["O", 0.258, 0.497, 0.5359], ["O", 0.9121, 0.7156, 0.4512], ["Mg", 0.6555, 0.1403, 0.6059], ["O", 0.1568, 0.8731, 0.5592], ["O", 0.4257, 0.291, 0.8191], ["O", 0.4806, 0.4845, 0.7559], ["O", 0.3317, 0.2486, 0.7249], ["Mg", 0.6557, 0.941, 0.4812], ["O", 0.6163, 0.0684, 0.4251], ["B", 0.3742, 0.0998, 0.2582], ["B", 0.8911, 0.411, 0.6099], ["Mg", 0.2324, 0.2079, 0.2375], ["O", 0.5044, 0.0484, 0.7855], ["Mg", 0.337, 0.1435, 0.5125], ["Mg", 0.8261, 0.6789, 0.6141], ["Mg", 0.2326, 0.929, 0.3978], ["B", 0.4642, 0.3433, 0.758], ["B", 0.5529, 0.6527, 0.4149], ["Mg", 0.0959, 0.6263, 0.368], ["Mg", 0.2753, 0.2397, 0.3883], ["Mg", 0.5061, 0.7784, 0.6203], ["B", 0.7538, 0.7046, 0.3], ["O", 0.2468, 0.3915, 0.2371], ["H", 0.6739, 0.9238, 0.2667], ["H", 0.6388, 0.6638, 0.2307], ["H", 0.9671, 0.0347, 0.2324], ["H", 0.2799, 0.4428, 0.2026], ["H", 0.2912, 0.7977, 0.9159], ["H", 0.9928, 0.365, 0.8864], ["H", 0.6959, 0.9897, 0.8748], ["H", 0.7704, 0.3745, 0.8862]]}, "structure_after_r2scan": {"lattice_angstrom": [[10.97, 0.0, 0.0], [-5.485, 9.5, 0.0], [0.0, 0.0, 23.769]], "sites_fractional": [["W", 0.2362, 0.7282, 0.0605], ["S", 0.9036, 0.396, 0.9943], ["S", 0.9036, 0.3944, 0.1263], ["W", 0.4042, 0.0627, 0.0605], ["S", 0.0693, 0.7285, 0.995], ["S", 0.0702, 0.7286, 0.1271], ["W", 0.2372, 0.2287, 0.0595], ["S", 0.9033, 0.8941, 0.9941], ["S", 0.9029, 0.8949, 0.1266], ["W", 0.4035, 0.5621, 0.0594], ["S", 0.0703, 0.2276, 0.9942], ["S", 0.0698, 0.2274, 0.1256], ["W", 0.5706, 0.8947, 0.0607], ["S", 0.2365, 0.5622, 0.9941], ["S", 0.2367, 0.5617, 0.1259], ["W", 0.5711, 0.395, 0.0595], ["S", 0.2366, 0.0608, 0.994], ["S", 0.2371, 0.0631, 0.1259], ["W", 0.7362, 0.7281, 0.0604], ["S", 0.4044, 0.3956, 0.9932], ["S", 0.4054, 0.3957, 0.1248], ["W", 0.9034, 0.061, 0.06], ["S", 0.5707, 0.7291, 0.9938], ["S", 0.5687, 0.7271, 0.1262], ["W", 0.7369, 0.2282, 0.0601], ["S", 0.4045, 0.8958, 0.9954], ["S", 0.4034, 0.8951, 0.1266], ["W", 0.9035, 0.562, 0.0608], ["S", 0.5702, 0.2277, 0.9937], ["S", 0.5714, 0.2291, 0.1262], ["W", 0.0697, 0.8949, 0.0607], ["S", 0.7379, 0.5625, 0.994], ["S", 0.7359, 0.5609, 0.1264], ["W", 0.0705, 0.3948, 0.06], ["S", 0.7366, 0.0609, 0.9942], ["S", 0.7375, 0.062, 0.1265], ["O", 0.934, 0.0677, 0.6402], ["Mg", 0.764, 0.2521, 0.4124], ["Mg", 0.7672, 0.5604, 0.3906], ["Mg", 0.0452, 0.9213, 0.3121], ["Mg", 0.9789, 0.9065, 0.4401], ["O", 0.883, 0.4685, 0.3623], ["O", 0.4194, 0.232, 0.2487], ["O", 0.5625, 0.4423, 0.6413], ["Mg", 0.2829, 0.4063, 0.7174], ["O", 0.9446, 0.7257, 0.8106], ["Mg", 0.5796, 0.3475, 0.2985], ["O", 0.9977, 0.7392, 0.6607], ["Mg", 0.572, 0.6382, 0.7072], ["O", 0.0073, 0.0878, 0.2645], ["O", 0.2555, 0.9698, 0.8155], ["Mg", 0.3328, 0.3971, 0.4952], ["Mg", 0.9191, 0.2294, 0.6892], ["Mg", 0.8862, 0.1432, 0.8077], ["Mg", 0.4188, 0.4583, 0.843], ["O", 0.3006, 0.7958, 0.7844], ["O", 0.0029, 0.9268, 0.7484], ["Mg", 0.3981, 0.6708, 0.5149], ["O", 0.1053, 0.7876, 0.3355], ["O", 0.6026, 0.7797, 0.5406], ["O", 0.8758, 0.5348, 0.7177], ["O", 0.8379, 0.803, 0.3328], ["B", 0.1612, 0.3795, 0.4033], ["O", 0.9752, 0.2752, 0.8777], ["O", 0.6446, 0.5354, 0.5489], ["O", 0.133, 0.7342, 0.4476], ["O", 0.8796, 0.2494, 0.4821], ["O", 0.944, 0.5324, 0.4916], ["O", 0.5258, 0.9611, 0.654], ["Mg", 0.5569, 0.2247, 0.8132], ["O", 0.8264, 0.4902, 0.6031], ["O", 0.8598, 0.1409, 0.3755], ["B", 0.4548, 0.9622, 0.4323], ["Mg", 0.3719, 0.7084, 0.3884], ["O", 0.1124, 0.6098, 0.6806], ["B", 0.4181, 0.9966, 0.6502], ["Mg", 0.7499, 0.916, 0.367], ["O", 0.1224, 0.0237, 0.3855], ["O", 0.815, 0.9279, 0.4511], ["O", 0.4763, 0.6476, 0.8621], ["Mg", 0.5922, 0.9728, 0.7371], ["Mg", 0.7448, 0.437, 0.5175], ["O", 0.1652, 0.0985, 0.6347], ["B", 0.9947, 0.6239, 0.6887], ["O", 0.7437, 0.0643, 0.5492], ["B", 0.5134, 0.3073, 0.4208], ["O", 0.3658, 0.0085, 0.4634], ["B", 0.9058, 0.8025, 0.7777], ["O", 0.1278, 0.2929, 0.6594], ["B", 0.1074, 0.2844, 0.8625], ["Mg", 0.7012, 0.3969, 0.6802], ["O", 0.9576, 0.3668, 0.2891], ["O", 0.0499, 0.5392, 0.8171], ["O", 0.3249, 0.751, 0.5748], ["O", 0.3687, 0.5828, 0.663], ["Mg", 0.1934, 0.4824, 0.6146], ["O", 0.7036, 0.7338, 0.2502], ["Mg", 0.2764, 0.8306, 0.2965], ["O", 0.4317, 0.831, 0.463], ["Mg", 0.2754, 0.8328, 0.5102], ["O", 0.1039, 0.0169, 0.5068], ["O", 0.9951, 0.4117, 0.5869], ["B", 0.7777, 0.1908, 0.5227], ["Mg", 0.6205, 0.7825, 0.8155], ["Mg", 0.8625, 0.5167, 0.7993], ["B", 0.5387, 0.4392, 0.5841], ["O", 0.9058, 0.8302, 0.5566], ["O", 0.2197, 0.7216, 0.8954], ["Mg", 0.1725, 0.4586, 0.2923], ["O", 0.7102, 0.7747, 0.6477], ["O", 0.6916, 0.9838, 0.2951], ["O", 0.206, 0.3555, 0.3523], ["O", 0.7115, 0.2662, 0.3155], ["O", 0.2197, 0.5051, 0.7702], ["O", 0.4114, 0.5731, 0.4424], ["Mg", 0.3192, 0.6834, 0.7257], ["O", 0.2117, 0.0171, 0.2594], ["O", 0.6956, 0.2461, 0.5366], ["O", 0.9754, 0.3311, 0.7612], ["B", 0.0788, 0.1532, 0.6427], ["O", 0.3939, 0.9136, 0.374], ["O", 0.4283, 0.0171, 0.2681], ["O", 0.2527, 0.6485, 0.3194], ["Mg", 0.2198, 0.1233, 0.7994], ["O", 0.7951, 0.2862, 0.6484], ["O", 0.5298, 0.7768, 0.7415], ["O", 0.5635, 0.745, 0.3777], ["B", 0.9945, 0.6574, 0.466], ["B", 0.8541, 0.3724, 0.3196], ["O", 0.7296, 0.9771, 0.845], ["O", 0.6401, 0.6083, 0.4296], ["Mg", 0.1242, 0.9382, 0.6858], ["O", 0.7935, 0.0644, 0.7346], ["Mg", 0.8272, 0.9171, 0.708], ["O", 0.695, 0.5538, 0.3113], ["Mg", 0.8862, 0.1601, 0.2962], ["Mg", 0.2839, 0.6096, 0.8523], ["O", 0.2284, 0.4006, 0.8755], ["O", 0.2897, 0.9156, 0.6729], ["Mg", 0.7961, 0.9241, 0.5856], ["O", 0.4035, 0.2821, 0.4572], ["B", 0.3524, 0.9369, 0.7941], ["Mg", 0.9501, 0.1383, 0.4439], ["O", 0.4088, 0.3299, 0.5652], ["O", 0.7339, 0.3584, 0.8473], ["B", 0.0509, 0.9037, 0.5435], ["Mg", 0.7256, 0.7127, 0.4998], ["Mg", 0.1757, 0.7561, 0.6197], ["O", 0.1254, 0.4784, 0.4156], ["O", 0.1523, 0.2847, 0.4458], ["O", 0.6534, 0.3625, 0.4359], ["O", 0.5755, 0.3259, 0.7432], ["O", 0.0842, 0.1713, 0.831], ["O", 0.766, 0.7621, 0.7682], ["O", 0.4661, 0.2733, 0.3662], ["Mg", 0.3728, 0.2372, 0.646], ["O", 0.4562, 0.1198, 0.6211], ["B", 0.0776, 0.4575, 0.7806], ["Mg", 0.1313, 0.7569, 0.8303], ["Mg", 0.5694, 0.0549, 0.328], ["Mg", 0.0592, 0.4377, 0.5024], ["O", 0.245, 0.4836, 0.5359], ["O", 0.9019, 0.7037, 0.4514], ["Mg", 0.6408, 0.1308, 0.6054], ["O", 0.1411, 0.8573, 0.5587], ["O", 0.4156, 0.2832, 0.8211], ["O", 0.469, 0.4761, 0.7583], ["O", 0.3209, 0.2403, 0.7267], ["Mg", 0.6423, 0.9291, 0.4822], ["O", 0.6037, 0.0565, 0.4259], ["B", 0.3576, 0.0882, 0.2581], ["B", 0.8786, 0.4007, 0.6109], ["Mg", 0.2176, 0.1996, 0.2427], ["O", 0.4912, 0.0361, 0.7853], ["Mg", 0.3259, 0.1304, 0.5148], ["Mg", 0.8128, 0.6693, 0.6153], ["Mg", 0.2194, 0.914, 0.3987], ["B", 0.4533, 0.3355, 0.7598], ["B", 0.5407, 0.639, 0.4148], ["Mg", 0.0836, 0.6108, 0.3676], ["Mg", 0.2629, 0.2241, 0.39], ["Mg", 0.4965, 0.7649, 0.6204], ["B", 0.744, 0.6927, 0.2993], ["O", 0.2394, 0.3848, 0.2332], ["H", 0.6581, 0.9108, 0.2669], ["H", 0.6387, 0.6551, 0.2275], ["H", 0.9549, 0.0264, 0.2336], ["H", 0.3183, 0.4504, 0.2112], ["H", 0.2963, 0.8052, 0.9115], ["H", 0.9868, 0.3684, 0.8804], ["H", 0.7139, 0.9845, 0.8843], ["H", 0.7665, 0.35, 0.8837]]}, "definitions": "The barrier for holes is the channel's valence edge less the insulator's, and that for electrons is the insulator's conduction edge less the channel's. By our own rule, the glass's valence edge passes over one filled level for every 20 anions, which in oxides usually puts it 0.2 to 0.7 eV under the highest, and with nitrogen can put it further. Its conduction edge passes over up to as many empty levels that are spread over fewer than ten atoms.", "run_times": ["r²SCAN and HSE06 on the channel in our DFT code, 2 runs (3 to 12 atoms): 22 to 28 s each on 16 vCPUs (AMD EPYC, Intel Xeon).", "melt, quench and vibrations of the glass with PET-MAD, 6 runs (129 atoms): 2,353 to 2,825 s each on 4 vCPUs (AMD EPYC).", "r²SCAN relaxation of the glass in our DFT code, 6 runs (129 atoms): 136 to 597 s each on 16 vCPUs (AMD EPYC, Intel Xeon).", "levels of the glass in our DFT code, once with HSE06 and twice with dielectric-dependent PBE0, 6 runs (129 atoms): 251 to 660 s each on 16 vCPUs (Intel Xeon).", "melt and quench of the film with PET-MAD, 16 runs (156 atoms): 1,926 to 3,214 s each on 4 vCPUs (AMD EPYC).", "relaxation of the sheet on the film with PET-MAD and D3, 16 runs (192 atoms): 480 to 947 s each on 4 vCPUs (AMD EPYC, Intel Xeon).", "r²SCAN+rVV10 relaxation of the stack in our DFT code, 16 runs (192 atoms): 54 to 220 s each on 16 vCPUs (AMD EPYC, Intel Xeon)."]}